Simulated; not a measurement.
{"material": "amorphous SiO₂/largely crystalline HfO₂ with an oxide layer of 75% Sr and 25% Zr", "family": "dipole layers between amorphous silica and largely crystalline hafnia", "design": {"dopant": "Sr", "codopant": "Zr", "share": 25}, "added_cations_1e14_per_cm2": {"Sr": 5.44, "Zr": 1.81}, "method": "Learned potentials made this structure. NEP89 quenched the two films, and PET-MAD relaxed them, and then, with every mass set to 25 u, melted the middle of the stack at 5000 K, held it at 3200 K for 4.5 ps, cooled it to 1400 K in 9 ps and then to 100 K, and relaxed it. r²SCAN at 500 eV (PAW, Γ point, dipole correction) then relaxed it for up to 12 steps, towards 0.12 eV/Å. Atoms tagged 0 stayed where the potentials put them, and those tagged 2 moved as one body. The undoped stacks' and crystalline oxides' values were calculated beforehand in the DFT code, with the same PAW files. A threshold shift is the vacuum step of a blank, which is the same stack with a layer of HfO₂, less this stack's.", "check_against_measurements": "This method missed its check: for six elements, differences between mean shifts were 0.32 V off, where 0.25 was allowed and predicting no change gives 0.44. That supports a large change's direction, and not its size. The other quantities are unchecked. Measured with Sr alone, in other stacks: the most negative of five caps of unknown dose (Kirsch et al., Applied Physics Letters, 2008), whose shifts were 0.25 to 0.6 V in size (Sivasubramani et al., VLSI Symposium 2007). No measured shift was compared for Zr.", "limits": "There is no silicon channel, gate metal or fixed charge, and the layer was put at the interface by hand. The potentials have no explicit long-range electrostatics. PET-MAD's energies favour large dipoles more than r²SCAN's do, so it probably exaggerates differences between layers. The slab's free faces can set its gap. The melt's height is fixed by an assumed volume for each oxide, which the added thickness mostly repeats.", "note": "This is one small glass. Its step scatters from glass to glass by 0.6 to 1.2 V, depending on the layer, so only the mean of many is a prediction. A state's shares are as the DFT code divides it among the atoms, and another division would give other shares.", "zero_of_the_shifts": "The blank only adds HfO₂ to HfO₂, which should shift nothing, yet its vacuum step lies 0.26 ± 0.05 V from that of the stack with no layer, for an unknown cause. So the zero of these shifts is unsure by about that much, and those from the blank were mostly more negative than the measured ones.", "threshold_shift_of_all_cells_V": {"mean": -1.057, "standard_error": 0.075, "cells": 128, "mean_from_the_stack_with_no_layer": -0.793}, "r2SCAN": {"vacuum_step_hafnia_less_silica_eV": -1.681, "slab_gap_eV": 3.292, "highest_filled_state_shares": {"O": 0.95, "Si": 0.04, "Hf": 0.0, "Zr": 0.0, "Sr": 0.01}, "lowest_empty_state_shares": {"O": 0.4, "Si": 0.0, "Hf": 0.6, "Zr": 0.0, "Sr": 0.0}, "threshold_shift_V": 0.315, "largest_force_left_eV_per_angstrom": 0.107, "dopants": {"Sr": {"effective_coordination_number": 5.11, "oxygen_bond_angstrom": 2.536, "share_of_its_oxygens_on_Si": 0.65, "share_of_its_oxygens_on_Hf": 0.58}, "Zr": {"effective_coordination_number": 5.08, "oxygen_bond_angstrom": 2.05, "share_of_its_oxygens_on_Si": 0.36, "share_of_its_oxygens_on_Hf": 0.73}}, "Si_O_Si_bridges": 37, "oxygens_on_one_Si": 22, "O_O_bonds": 0}, "structure_from_the_learned_potentials": {"cell_angstrom": [10.5, 10.5, 29.0], "elements": "O O O O O Si Si O Si Si Si Si O O O O O O Si O O O Si O Si Si O Si Si O O O O O O Si O O O O Si O O O O Si Si Si O O O Si Si Si O O O O O O O Si O O O Si O O Si Si O O Hf O O O Hf Hf O O O O Hf O O Hf O O Hf O Hf O O O Hf O O O O O Hf Hf O O O O O O O Hf O O O O O O O Hf Hf Hf Hf O O O O O Hf O O Hf Hf O O Hf Hf O O Hf Hf O Hf Hf O O O O O Zr Sr O O Sr O O O O Sr Sr Sr Sr O Zr", "tags": "000111011101001011000011101100111010001100010100101011000010011110001111122112112121112111222211122221122222211211121122211122222212112112111221111111111111111111", "positions_angstrom": [[0.65, 7.372, 8.569], [7.923, 1.244, 8.798], [8.606, 9.774, 5.785], [9.664, 9.328, 13.262], [3.702, 9.738, 9.09], [7.372, 6.954, 9.947], [7.054, 9.508, 6.228], [4.559, 4.234, 10.856], [8.214, 2.834, 9.149], [6.221, 4.201, 11.152], [3.577, 5.791, 7.16], [10.272, 4.6, 17.189], [9.646, 9.429, 8.092], [1.666, 3.479, 5.233], [8.857, 7.628, 10.115], [0.365, 2.667, 7.331], [10.255, 1.162, 11.404], [4.308, 8.852, 11.519], [6.63, 6.561, 6.963], [2.725, 1.775, 6.854], [2.504, 6.864, 6.561], [7.392, 6.573, 8.408], [1.868, 0.66, 16.555], [9.538, 3.175, 10.051], [5.795, 9.342, 10.988], [6.426, 0.661, 8.535], [5.993, 0.244, 10.121], [0.144, 2.754, 11.21], [10.016, 9.482, 6.524], [9.395, 3.806, 5.46], [1.687, 3.262, 10.825], [10.34, 3.355, 12.708], [3.947, 0.03, 13.488], [0.58, 0.2, 6.341], [8.249, 9.271, 17.921], [1.262, 1.297, 7.344], [8.175, 3.65, 7.773], [7.003, 2.709, 5.534], [6.894, 3.207, 10.033], [3.672, 1.977, 9.728], [0.353, 3.848, 6.184], [1.536, 0.612, 8.773], [5.041, 6.431, 7.252], [2.509, 0.349, 11.266], [3.737, 4.37, 6.414], [4.952, 6.415, 16.492], [5.783, 1.675, 5.843], [3.136, 2.977, 5.849], [6.224, 8.068, 10.113], [4.432, 2.27, 5.116], [0.38, 0.777, 15.891], [7.929, 3.869, 6.187], [3.356, 3.104, 10.858], [2.939, 0.498, 9.612], [6.676, 9.743, 7.8], [6.801, 7.912, 6.058], [5.627, 1.62, 7.478], [6.175, 0.134, 5.401], [8.95, 4.157, 18.111], [0.434, 5.36, 6.801], [0.163, 8.031, 6.108], [10.07, 8.386, 9.297], [0.521, 8.939, 10.464], [6.906, 5.693, 10.874], [6.258, 7.332, 16.129], [0.928, 6.899, 7.014], [2.892, 5.455, 8.591], [7.207, 5.324, 6.076], [3.735, 8.91, 13.065], [2.939, 1.055, 12.714], [3.598, 2.471, 12.389], [5.009, 6.668, 18.203], [0.581, 9.937, 12.178], [1.524, 0.18, 21.871], [10.269, 8.285, 23.881], [6.967, 1.44, 20.117], [0.109, 2.302, 14.45], [3.272, 1.596, 22.354], [7.269, 9.875, 15.256], [10.218, 1.298, 20.279], [6.773, 0.226, 23.826], [5.158, 1.594, 18.234], [10.27, 6.845, 22.358], [6.6, 4.218, 19.308], [3.513, 7.087, 16.255], [8.333, 5.404, 19.693], [5.02, 7.959, 22.067], [10.433, 3.706, 15.83], [3.206, 8.282, 17.875], [7.994, 6.742, 14.0], [5.021, 9.432, 23.456], [8.532, 5.431, 21.872], [3.271, 0.227, 23.827], [8.518, 7.957, 22.07], [8.916, 0.027, 16.194], [2.453, 9.648, 16.658], [6.713, 9.428, 19.958], [6.767, 8.285, 23.884], [5.02, 2.711, 22.064], [6.772, 5.476, 23.826], [5.021, 4.182, 23.455], [1.497, 0.318, 19.779], [5.048, 4.864, 16.178], [10.274, 5.476, 23.831], [3.271, 5.477, 23.829], [3.272, 8.287, 23.882], [8.532, 0.179, 21.872], [1.523, 5.429, 21.872], [10.273, 0.225, 23.829], [6.66, 8.097, 18.496], [10.214, 6.24, 20.117], [8.521, 2.708, 22.069], [3.281, 1.368, 20.311], [2.867, 1.619, 15.734], [10.438, 9.417, 19.298], [1.52, 7.958, 22.071], [1.09, 4.449, 18.135], [10.021, 7.865, 17.932], [3.269, 6.847, 22.356], [6.768, 6.846, 22.358], [1.521, 9.432, 23.457], [8.297, 6.815, 18.318], [10.031, 8.822, 16.214], [5.088, 9.339, 17.925], [5.026, 0.184, 21.871], [10.273, 3.035, 23.879], [8.521, 9.431, 23.457], [6.769, 3.036, 23.88], [1.524, 2.708, 22.067], [1.523, 4.181, 23.456], [8.586, 0.073, 19.679], [3.273, 3.036, 23.881], [6.694, 2.49, 16.282], [7.018, 2.513, 18.177], [6.77, 1.598, 22.356], [3.102, 9.516, 19.517], [8.573, 1.195, 17.909], [8.524, 4.181, 23.456], [4.911, 0.191, 19.668], [6.725, 6.669, 20.231], [1.679, 5.664, 19.684], [10.272, 1.595, 22.355], [5.022, 5.432, 21.87], [3.314, 4.328, 19.502], [2.138, 8.609, 13.001], [4.772, 8.074, 13.947], [6.693, 9.481, 12.336], [6.822, 8.23, 14.184], [7.802, 1.203, 12.363], [1.715, 1.283, 18.043], [10.182, 6.135, 16.665], [3.278, 3.304, 17.369], [1.484, 1.047, 13.42], [8.863, 1.522, 14.558], [1.506, 7.274, 18.394], [6.61, 3.593, 12.581], [2.947, 7.534, 9.759], [7.07, 4.402, 14.817], [5.118, 0.521, 15.928], [10.362, 7.273, 14.407], [3.333, 6.742, 20.268], [4.929, 5.351, 19.831]]}, "structure_after_r2SCAN": {"cell_angstrom": [10.5, 10.5, 29.0], "elements": "O O O O O Si Si O Si Si Si Si O O O O O O Si O O O Si O Si Si O Si Si O O O O O O Si O O O O Si O O O O Si Si Si O O O Si Si Si O O O O O O O Si O O O Si O O Si Si O O Hf O O O Hf Hf O O O O Hf O O Hf O O Hf O Hf O O O Hf O O O O O Hf Hf O O O O O O O Hf O O O O O O O Hf Hf Hf Hf O O O O O Hf O O Hf Hf O O Hf Hf O O Hf Hf O Hf Hf O O O O O Zr Sr O O Sr O O O O Sr Sr Sr Sr O Zr", "tags": "000111011101001011000011101100111010001100010100101011000010011110001111122112112121112111222211122221122222211211121122211122222212112112111221111111111111111111", "positions_angstrom": [[0.65, 7.372, 8.569], [7.923, 1.244, 8.798], [8.606, 9.774, 5.785], [9.558, 9.742, 13.123], [3.716, 9.795, 9.05], [7.37, 7.019, 9.932], [7.054, 9.508, 6.228], [4.582, 4.358, 10.676], [8.208, 2.844, 9.138], [6.204, 4.277, 11.076], [3.577, 5.791, 7.16], [10.232, 5.245, 17.016], [9.646, 9.429, 8.092], [1.666, 3.479, 5.233], [8.86, 7.671, 10.104], [0.365, 2.667, 7.331], [10.296, 1.385, 11.268], [4.271, 9.003, 11.503], [6.63, 6.561, 6.963], [2.725, 1.775, 6.854], [2.504, 6.864, 6.561], [7.392, 6.573, 8.408], [1.855, 1.388, 16.416], [9.53, 3.337, 9.956], [5.756, 9.452, 10.951], [6.426, 0.661, 8.535], [5.918, 0.325, 10.069], [0.193, 2.965, 11.053], [10.016, 9.482, 6.524], [9.395, 3.806, 5.46], [1.712, 3.428, 10.579], [10.491, 3.664, 12.517], [3.93, 0.281, 13.44], [0.58, 0.2, 6.341], [8.208, 9.998, 17.761], [1.262, 1.297, 7.344], [8.175, 3.65, 7.773], [7.003, 2.709, 5.534], [6.912, 3.218, 10.048], [3.69, 2.057, 9.603], [0.353, 3.848, 6.184], [1.536, 0.612, 8.773], [5.041, 6.431, 7.252], [2.527, 0.497, 11.206], [3.737, 4.37, 6.414], [4.887, 7.248, 16.301], [5.783, 1.675, 5.843], [3.136, 2.977, 5.849], [6.227, 8.138, 10.144], [4.432, 2.27, 5.116], [0.337, 1.361, 15.851], [7.929, 3.869, 6.187], [3.362, 3.249, 10.658], [2.969, 0.572, 9.561], [6.676, 9.743, 7.8], [6.801, 7.912, 6.058], [5.627, 1.62, 7.478], [6.175, 0.134, 5.401], [8.884, 4.839, 17.92], [0.434, 5.36, 6.801], [0.163, 8.031, 6.108], [10.09, 8.41, 9.303], [0.521, 8.998, 10.47], [6.926, 5.756, 10.86], [6.209, 8.217, 16.112], [0.928, 6.899, 7.014], [2.892, 5.455, 8.591], [7.207, 5.324, 6.076], [3.716, 9.138, 13.058], [2.91, 1.277, 12.627], [3.559, 2.677, 12.226], [4.922, 7.458, 18.03], [0.56, 10.197, 12.076], [1.454, 1.023, 21.654], [10.198, 9.128, 23.664], [6.89, 2.27, 19.896], [0.261, 2.841, 14.351], [3.201, 2.439, 22.138], [7.237, 10.609, 14.98], [10.143, 2.13, 20.06], [6.703, 1.069, 23.609], [5.065, 2.388, 18.016], [10.199, 7.688, 22.141], [6.519, 5.018, 19.058], [3.43, 7.902, 16.13], [8.26, 6.158, 19.472], [4.95, 8.802, 21.851], [10.492, 4.362, 15.656], [3.183, 9.016, 17.837], [7.959, 7.222, 14.001], [4.951, 10.276, 23.239], [8.462, 6.274, 21.655], [3.2, 1.07, 23.61], [8.447, 8.8, 21.853], [8.862, 0.686, 16.024], [2.548, 10.444, 16.561], [6.686, 10.245, 19.79], [6.697, 9.128, 23.667], [4.95, 3.554, 21.847], [6.702, 6.318, 23.61], [4.951, 5.025, 23.238], [1.428, 1.151, 19.574], [5.023, 5.706, 15.953], [10.203, 6.319, 23.614], [3.201, 6.32, 23.612], [3.201, 9.13, 23.665], [8.462, 1.022, 21.655], [1.453, 6.272, 21.655], [10.203, 1.068, 23.612], [6.604, 8.873, 18.343], [10.131, 7.043, 19.872], [8.451, 3.551, 21.852], [3.222, 2.206, 20.107], [2.662, 2.408, 15.439], [10.394, 10.239, 19.062], [1.45, 8.801, 21.854], [1.02, 5.14, 18.009], [9.951, 8.568, 17.775], [3.199, 7.69, 22.14], [6.698, 7.689, 22.141], [1.451, 10.275, 23.24], [8.202, 7.537, 18.102], [9.919, 9.432, 16.014], [5.029, 10.128, 17.828], [4.955, 1.026, 21.654], [10.203, 3.878, 23.662], [8.451, 10.274, 23.24], [6.699, 3.88, 23.663], [1.454, 3.551, 21.85], [1.453, 5.024, 23.239], [8.525, 0.865, 19.474], [3.203, 3.879, 23.664], [6.586, 3.188, 16.064], [6.948, 3.287, 17.95], [6.7, 2.441, 22.139], [3.015, 10.332, 19.388], [8.455, 1.927, 17.688], [8.454, 5.024, 23.239], [4.845, 1.02, 19.475], [6.661, 7.457, 20.031], [1.605, 6.432, 19.479], [10.202, 2.438, 22.138], [4.952, 6.275, 21.653], [3.259, 5.134, 19.269], [2.108, 8.883, 13.029], [4.824, 8.313, 13.878], [6.664, 9.722, 12.26], [6.853, 8.767, 14.135], [7.837, 1.415, 12.427], [1.759, 2.116, 17.856], [10.139, 6.795, 16.56], [3.218, 4.113, 17.106], [1.453, 1.305, 13.32], [8.974, 2.138, 14.434], [1.437, 8.029, 18.2], [6.511, 3.723, 12.539], [2.987, 7.606, 9.711], [6.956, 4.966, 14.536], [5.046, 1.202, 15.76], [10.351, 7.735, 14.333], [3.26, 7.56, 20.029], [4.869, 6.129, 19.625]]}, "run_times": ["melt and quench of 2 cells with the learned potential PET-MAD, 64 runs (162 atoms): 3,407 to 6,170 s each on 4 vCPUs (AMD EPYC).", "r²SCAN relaxation, 128 runs (162 atoms): 111 to 1,262 s each on 16 vCPUs (AMD EPYC, Intel Xeon).", "HSE06 single point, 4 runs (162 atoms): 439 to 702 s each on 16 vCPUs (AMD EPYC)."]}